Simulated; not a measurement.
{"formula": "Sc2In3NpSe6", "space_group": "C2/m", "property": "orbital make-up of the electronic states", "method": {"name": "r²SCAN+rVV10, with Löwdin's projections of the states", "program": "our DFT code", "known_error": "In our tests on 61 crystals, our DFT code and VASP agreed within 0.05 eV on a centre and 1 point on a share nine times in ten, but another choice of orbitals often changes a share by 10 to 60% of itself, and typically moves a centre by 0.1 eV, or by 0.3 for an early metal's d and 0.7 for a metal's p."}, "notes": ["Our DFT code projects the states on free atoms' orbitals, made orthogonal by Löwdin's method, and our own script averages over energy, so counts and shares are approximate.", "A shell's centre is the mean energy of the middle 80% of its filled states, over all its element's atoms, and its marks are the means around their 10% and 90% points. Its count includes its share of the bonds, so a formally empty shell has one too.", "Energies are from the valence-band top, and states are counted down to −12 eV, or −17 for Sc 3d, In 5s, In 5p, Np 6d and Se 4p. A shell may have gaps between its marks, so its centre is a mean and needn't be a level. Weight in a distant band can pull a mark far out, and the centre too.", "In reality the 5f states of Np are much changed by spin–orbit coupling and by correlation, which are left out, so their figures are only a rough guide.", "The shares of the highest filled and the lowest empty state are means over any states that are degenerate with them. Those within 0.3 eV can differ, since a flatter band nearby can outweigh that state.", "The rest of the states lies in shells that aren't named, such as most elements' outer s, or in no orbital, as between the atoms. Most metals' empty p shells aren't projected on, so their neighbours' counts and shares take in part of that weight.", "The d shells of Sc and Np are wide enough to take in part of the neighbours' states, so their weight in the filled states can be too high.", "These states are calculated without spin–orbit coupling, which would split In 5p and Se 4p.", "The remaining notes are on the crystal's structure and ground state.", "A partly filled 5f shell has several states in r²SCAN, and a calculation can end in one that is up to 0.1 eV per atom above the lowest, with another gap and another ranking of the magnetic orders.", "The ground state's moments on neptunium are the spins alone, without the orbital moments that spin–orbit coupling brings. The real moments on neptunium, and their order, may be quite different, or they may vanish.", "r²SCAN puts the filled 5f levels of neptunium too high and the empty ones too low, so the real gap may be much wider than r²SCAN's.", "r²SCAN+rVV10 can choose the wrong magnetic order, or give one to a crystal that really has none."], "caution": "The crystal's structure or ground state is in some doubt; see the notes after the results.", "structure": {"cell": {"a": 6.96, "b": 12.018, "c": 7.946, "beta": 106.87}, "sites": [["Sc", "4g", 0, 0.1669, 0], ["In", "2c", 0, 0, 0.5], ["In", "4h", 0, 0.3384, 0.5], ["Np", "2b", 0, 0.5, 0], ["Se", "4i", 0.2137, 0, 0.2005], ["Se", "8j", 0.2451, 0.3236, 0.2066]], "relaxed_in": "r²SCAN+rVV10", "starting_structure": "a calculated one from the Alexandria database"}, "values": {"filled_shells": {"Sc 3d": {"electrons_per_atom": 1.6, "centre_eV": null, "lower_mark_eV": null, "upper_mark_eV": -1.2}, "In 5s": {"electrons_per_atom": 1.8, "centre_eV": -3.8, "lower_mark_eV": -6.2, "upper_mark_eV": -1.2}, "In 5p": {"electrons_per_atom": 1.0, "centre_eV": null, "lower_mark_eV": null, "upper_mark_eV": -2.6}, "Np 6d": {"electrons_per_atom": 2.0, "centre_eV": null, "lower_mark_eV": null, "upper_mark_eV": -1.9}, "Np 5f": {"electrons_per_atom": 4.2, "centre_eV": -0.87, "lower_mark_eV": -2.4, "upper_mark_eV": -0.6}, "Se 4p": {"electrons_per_atom": 4.6, "centre_eV": -3.37, "lower_mark_eV": -5.2, "upper_mark_eV": -1.8}}, "shares_within_0.3_eV_of_the_valence_band_top_percent": {"Se 4p": 54, "In 5s": 25, "Np 5f": 13, "Sc 3d": 3, "In 5p": 1, "Np 6d": 1, "the rest": 3}, "shares_within_0.3_eV_of_the_conduction_band_bottom_percent": {"Sc 3d": 47, "In 5p": 15, "Np 6d": 14, "Se 4p": 8, "Np 5f": 7, "In 5s": 1, "the rest": 8}, "shares_of_the_highest_filled_state_percent": {"Se 4p": 55, "In 5s": 26, "Np 5f": 16, "the rest": 3}, "shares_of_the_lowest_empty_state_percent": {"Sc 3d": 66, "Np 6d": 21, "Se 4p": 5, "In 5p": 3, "the rest": 6}}, "ground_state": {"method": "r²SCAN+rVV10", "program": "our DFT code", "energy_above_hull_meV_per_atom": null, "magnetic_order": "antiferromagnetic", "kind_of_order_is_decided_in_this_method": false}, "notes_on_the_results": {"notes": ["Part of Sc 3d lies far down, among the s bands, which pull its lower mark down to −8.8 eV, and can pull its centre too, which comes out at −3.18 eV, so neither is given as a value.", "Part of In 5p lies far down, among the s bands, which pull its lower mark down to −13.4 eV, and can pull its centre too, which comes out at −5.42 eV, so neither is given as a value.", "Part of Np 6d lies far down, among the s bands, which pull its lower mark down to −13.4 eV, and can pull its centre too, which comes out at −4.91 eV, so neither is given as a value.", "The remaining notes are on the crystal's structure and ground state.", "The magnetic order is undecided, since the lowest states are too close to rank with confidence.", "The gap depends on the order: in r²SCAN+rVV10 and on the same k-points, another state, with a net moment of 4.0 μB per formula unit, has a gap that is 0.10 eV narrower.", "The ground state's band edges weren't searched for again with spin–orbit coupling, so its gap with that may be too wide.", "A run with spin–orbit coupling can settle in several states, so it was started both afresh and from the saved density of a run without the coupling. The start from the density gives the values with the coupling, since it ended 7 meV per Np atom below the fresh start, which had a gap of 0.56 eV. These starts can't rule out a still lower state. Each run that read the density was on our DFT code, and its time includes a repeat of the run that saved it."]}, "run_times": {"this_property": ["Our DFT code, r²SCAN+rVV10 single point with density of states (24 atoms, 60 k-points, 360-point k-mesh for the density of states, spin-polarised): 3.5 min on 16 vCPUs (AMD EPYC)."]}}